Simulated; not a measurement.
{"formula": "PuNiIr", "space_group": "Imma", "property": "optical response and colour of a metal", "method": {"name": "r²SCAN", "program": "dft", "known_error": "In our tests on 21 metals, its reflectance near 633 nm missed the measured one by 4 percentage points in the median, but by 19 to 28 in copper, TiN and AuAl₂, and in an earlier test by 38 in VN."}, "notes": ["The spectrum is that of independent particles, without local fields or spin–orbit coupling. The free electrons' damping isn't calculated, but taken as 0.1 eV. The transitions between bands are smeared by 0.1 eV, and their lifetimes, which would smooth peaks and dips, are left out.", "A reflectance is a flat surface's at normal incidence, and the colour is that of its mirror reflection in daylight. They and ε are means over polarisations. The film is free-standing and has that mean ε, and the sunlight is AM1.5G. The sphere is far smaller than the wavelength, and a value for a range is a mean over photon energy.", "These are the figures of the magnetic order that is given, and can change much with that order. The plasma energy and colour can be far off if the moments are false. Correlation, which makes the electrons of a narrow f band heavier, is left out, so the real plasma energies are probably lower. r²SCAN misplaces the f levels of Pu, so the transitions from or to them are unreliable.", "The lowest plasmon is taken as the first energy at which ε₁ rises through zero with an ε₂ under 2, or under 5 if that zero is sharp. The strongest peak of energy loss can lie far higher. Over 8 eV ε₁ often grazes zero, so the plasmon can be many eV wide, and another zero could have counted. Its energy hasn't been tested against measurement.", "The remaining notes are on the crystal's structure and ground state.", "A partly filled 5f shell has several states in r²SCAN, and a calculation can end in one that is up to 0.1 eV per atom above the lowest, with another gap and another ranking of the magnetic orders. In our tests, r²SCAN's volumes for metals with moments on plutonium ran from 6% too small to 10% too large.", "The ground state's moments on plutonium are the spins alone, without the orbital moments that spin–orbit coupling brings. The real moments on plutonium, and their order, may be quite different, and in many such metals they vanish.", "DFT can miss strong correlation in the 5f bands of plutonium, so the real states at the Fermi level may be quite different.", "r²SCAN can give a metal moments that are too large, or that the real one lacks, and can choose the wrong order."], "structure": {"cell": {"a": 5.099, "b": 5.365, "c": 7.268}, "sites": [["Pu", "4e", 0, 0.25, 0.623], ["Ni", "4c", 0.25, 0.25, 0.25], ["Ir", "4a", 0, 0, 0]], "relaxed_in": "r²SCAN", "starting_structure": "a calculated one from the Alexandria database"}, "values": {"unscreened_plasma_energy_of_free_electrons_eV": 3.05, "least_unscreened_plasma_energy_over_polarisations_eV": 2.83, "polarisation_of_plasmon_and_onset": "along b", "lowest_plasmon_eV": 14.36, "interband_onset_eV": null, "reflectance_percent": {"450 nm": 53, "550 nm": 58, "633 nm": 65, "650 nm": 65}, "permittivity_at_633_nm": {"ε1": -8.7, "ε2": 27}, "interband_ε2": {"0.5 eV": 99, "0.75 eV": 67, "1 eV": 52, "1.25 eV": 47, "1.5 eV": 40, "2 eV": 25, "3 eV": 18, "5 eV": 9.4}, "plasmonic_quality_−ε1/ε2_at_633_nm": 0.32, "colour_CIELAB": {"L*": 81, "a*": 2, "b*": 5, "C*": 6}, "sunlight_absorbed_by_an_opaque_piece_percent": 37, "daylight_through_a_10_nm_film_percent": 20, "width_of_hyperbolic_range_eV": 0.0, "absorption_of_a_small_sphere_in_water_um2_per_um3": {"400 to 700 nm": 13, "700 to 1350 nm": 3.3}, "mean_interband_ε2_from_800_to_2500_nm": 57}, "ground_state": {"method": "r²SCAN", "program": "dft", "energy_above_hull_meV_per_atom": 0, "magnetic_order": "ferrimagnetic"}, "notes_on_the_results": {"notes": ["The free electrons' plasma energy is 3.05 eV (3.0 along a, 3.3 along b and 2.8 along c). The plasmon is given for light polarised along b, where the crystal conducts best. That polarisation's ε₁ first rises through zero at 0.86 eV, but with an ε₂ of 70 that is too damped to count as a plasmon. The lowest zero that is sharp, or has little loss, is the plasmon at 14.36 eV.", "For light polarised along b, the ε₂ of the transitions between bands is already over 1 at 0.3 eV, the lowest energy that is looked at, so no onset is given. A clear window, in which it stays under 1 just above the plasmon, is looked for only where the plasmon lies under 5 eV.", "At 633 nm, depending on the polarisation, it reflects 61% along a, 66% along b and 67% along c, a contrast of 6 points.", "The absorption of a small sphere of it in water has no strong, clear peak between 0.5 and 5 eV, but rises to 57 μm² per μm³ by 5 eV. The sphere's plasmon needs ε₁ near −3.5 and a small ε₂.", "From 2.68 eV to 3.70 eV, ε₁ is negative for one polarisation and positive for another, and that is the widest of several such stretches. But to count as hyperbolic it has to be larger in size than ε₂ in both, and no such range is 0.05 eV wide. Within that stretch it comes nearest at 3.20 eV, where ε is 1.4 + 17i along a, −3.1 + 17i along b and −1.8 + 16i along c."]}, "run_times": {"this_property": ["r²SCAN single point with independent-particle optics (6 atoms, 10×10×10 k-mesh, 75 empty bands, k·p interpolation between the k-points, spin-polarised): 7.4 min on 16 vCPUs (AMD EPYC)."]}}